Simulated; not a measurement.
{"formula": "Rb3WF6", "space_group": "P4/mnc", "property": "electric field gradients and quadrupole couplings", "method": {"name": "r²SCAN+U (U = 3 eV on W)", "program": "dft", "known_error": "In our tests on 74 crystals, none a known magnet or with a U, 83 quadrupole couplings lay typically 10% from the measured ones, but small ones can be far off, and in four salts with nearly degenerate d orbitals Fe's Mössbauer splittings were mostly 1.6 to 3 times too large."}, "notes": ["The gradients are for atoms at rest. Vzz is the tensor's principal value of largest size. A coupling is the size of eQVzz/h, for the isotope's tabulated quadrupole moment Q (Stone, IAEA, INDC(NDS)-0833, 2021). A site's number counts its element's sites in the structure's order.", "Spin–orbit coupling is left out, which can move the gradients at and beside W. In our tests it moved some heavy elements' by next to nothing, and Bi's in Bi₂Se₃ by over half.", "We haven't compared a gradient at W with measurement, so the known error doesn't cover it.", "The gradients are those of the magnetic state, whose order, uneven filling of the orbitals or slight distortion can give a site a gradient or an asymmetry that the structure's symmetry forbids. Where it makes a site's atoms differ, the largest is given. An NQR line leaves out the hyperfine field of that order, which would split it.", "The remaining notes are on the crystal's structure and ground state.", "The gap in r²SCAN+U may be too narrow, but a U on Mo or W can also open a gap in a crystal that is really a metal.", "The magnetic orders were compared without spin–orbit coupling, which is strong on W, and can change which is lowest.", "r²SCAN+U can choose the wrong magnetic order, or give one to a crystal that really has none."], "caution": "Some of these results are doubtful; see the notes after them.", "values": {"sites": {"Rb1": {"Vzz_1e21_V_per_m2": 0.149, "asymmetry": 0.0, "Vzz_axis": "along c (towards a neighbouring F)", "isotope": "87Rb", "quadrupole_coupling_size_MHz": 0.48, "highest_NQR_line_MHz": 0.24}, "Rb2": {"Vzz_1e21_V_per_m2": 5.99, "asymmetry": 0.96, "Vzz_axis": "at right angles to c", "isotope": "87Rb", "quadrupole_coupling_size_MHz": 19.3, "highest_NQR_line_MHz": 11.1}, "W": {"Vzz_1e21_V_per_m2": 2.24, "asymmetry": 0.0}, "F1": {"Vzz_1e21_V_per_m2": 6.56, "asymmetry": 0.0}, "F2": {"Vzz_1e21_V_per_m2": 7.28, "asymmetry": 0.14}}}, "structure": {"cell": {"a": 6.433, "c": 9.494}, "sites": [["Rb", "2a", 0, 0, 0], ["Rb", "4d", 0, 0.5, 0.25], ["W", "2b", 0, 0, 0.5], ["F", "4e", 0, 0, 0.2805], ["F", "8h", 0.2076, 0.3629, 0]], "relaxed_in": "r²SCAN+U (U = 3 eV on W)", "starting_structure": "a calculated one from the Alexandria database"}, "ground_state": {"method": "r²SCAN+U", "program": "dft", "energy_above_hull_meV_per_atom": 13, "magnetic_order": "ferromagnetic", "kind_of_order_is_decided_in_this_method": false}, "notes_on_the_results": {"notes": ["Where the asymmetry is near 1, Vzz's sign and axis say little.", "The remaining notes are on the crystal's structure and ground state.", "The lowest calculated mixture of competing phases rests on the fitted energy of W, with which that metal's compounds are usually off by 0.1 eV for each of its atoms, and seldom by over 0.3. Alloys and other metal-rich compounds of W are left out in r²SCAN+U, and one of them might lower the mixture.", "The magnetic order is undecided, since the lowest states are too close to rank with confidence.", "The gap depends on the order: in r²SCAN+U and on the same k-points, another state, with opposed spins and no net moment, has a gap that is 0.12 eV wider."]}, "run_times": {"this_property": ["r²SCAN+U single point with electric field gradients (20 atoms, 96 k-points, spin-polarised): 19 s on 16 vCPUs (Intel Xeon)."]}}